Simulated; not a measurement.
{"material": "amorphous Si₄₉C₄₀H₁₁ at 2.428 g/cm³", "nominal_atomic_percent": {"C": 40.0, "H": 11.0, "Si": 49.0}, "how_its_cells_were_made": "Learned potentials (NEPs) cooled 6 melts of about 109 atoms (starting temperature 3400 to 3800 K) at 32 to 130 K/ps, at the stated density. Of several coolings of each, the amorphous one of lowest energy was annealed by the learned potential PET-MAD. The amorphous ones were 6 from the NEP fitted to PBEsol. VASP, in r²SCAN+rVV10 without spin, then relaxed each glass's atoms at 0 K. Springs hindered gas molecules from forming while it was hot. The density is an input. So fast a quench leaves far more dangling bonds than a real film has, and the composition may really crystallise or unmix.", "cell": "Number 3 of 6. One cell's values scatter about the glass's.", "atoms_in_the_cell": {"C": 43, "H": 12, "Si": 53}, "structure": {"method": "A learned potential's quench, last relaxed in r²SCAN+rVV10 by our DFT code.", "cubic_cell_side_angstrom": 11.132, "positions_angstrom": {"C": [[5.35, 8.29, 9.69], [7.73, 7.28, 2.74], [4.62, 7.91, 6.87], [1.54, 0.8, 10.45], [10.29, 2.35, 0.65], [2.24, 3.1, 1.46], [8.65, 10.45, 3.13], [10.28, 3.05, 6.26], [9.72, 10.79, 10.99], [4.98, 8.78, 1.51], [5.98, 6.29, 0.22], [10.56, 0.49, 8.0], [7.77, 0.94, 5.92], [3.2, 0.78, 2.86], [0.43, 0.52, 2.36], [7.88, 1.5, 8.97], [8.66, 7.88, 5.35], [8.29, 9.55, 8.81], [6.43, 3.35, 10.41], [4.06, 0.95, 1.49], [4.02, 10.78, 5.67], [5.1, 2.06, 7.92], [10.8, 0.48, 5.3], [3.41, 10.37, 8.49], [9.65, 5.29, 4.02], [4.99, 5.27, 8.32], [7.68, 9.12, 0.37], [7.31, 6.76, 7.92], [6.12, 9.08, 4.45], [5.72, 5.87, 5.02], [3.46, 3.24, 10.06], [0.41, 3.38, 9.07], [7.43, 1.31, 1.13], [4.07, 2.95, 5.01], [9.12, 2.28, 3.51], [5.44, 3.63, 2.28], [8.2, 4.42, 1.31], [2.05, 1.64, 7.1], [6.07, 1.06, 3.73], [3.1, 5.33, 3.21], [5.69, 11.12, 10.32], [2.6, 5.61, 5.87], [1.07, 3.03, 4.25]], "H": [[1.5, 3.83, 1.13], [3.75, 7.78, 6.22], [3.64, 10.04, 4.94], [2.12, 9.48, 1.73], [10.2, 7.94, 10.41], [0.1, 7.53, 4.33], [1.21, 6.97, 10.22], [1.0, 7.15, 7.59], [1.7, 9.78, 4.08], [10.24, 8.34, 2.83], [10.81, 9.07, 6.67], [8.66, 5.08, 4.5]], "Si": [[9.58, 1.3, 6.49], [11.11, 0.74, 0.51], [7.41, 2.21, 4.51], [0.24, 10.45, 6.66], [7.13, 10.75, 4.23], [2.54, 10.3, 10.2], [2.39, 7.89, 10.13], [0.74, 2.02, 5.77], [8.86, 5.81, 2.34], [5.77, 1.71, 2.03], [5.06, 3.52, 9.17], [4.31, 1.1, 4.41], [8.07, 3.36, 9.39], [3.3, 4.94, 7.51], [7.81, 8.52, 7.21], [10.08, 0.56, 3.57], [9.16, 0.12, 9.16], [1.88, 10.51, 2.79], [6.99, 7.33, 4.47], [10.29, 3.54, 4.37], [4.47, 7.59, 0.13], [10.24, 6.74, 5.11], [4.95, 0.27, 8.62], [3.95, 8.54, 8.49], [4.47, 10.5, 0.53], [2.59, 10.94, 6.92], [0.84, 6.04, 6.6], [6.74, 7.83, 1.26], [2.56, 4.17, 4.55], [0.89, 1.56, 8.71], [6.8, 1.48, 10.55], [10.29, 3.52, 10.46], [5.58, 9.42, 6.24], [8.94, 8.64, 3.49], [9.31, 5.47, 0.0], [3.88, 6.4, 4.43], [6.74, 1.15, 7.49], [3.66, 4.11, 2.11], [2.91, 1.97, 0.15], [5.74, 6.27, 6.9], [8.62, 5.48, 8.58], [1.62, 1.97, 2.78], [4.66, 8.59, 3.35], [3.68, 2.68, 6.87], [2.12, 4.1, 9.27], [6.7, 9.56, 9.94], [9.22, 9.05, 10.44], [6.01, 6.57, 9.42], [6.42, 4.49, 0.81], [10.68, 4.32, 7.6], [5.67, 3.96, 4.33], [8.79, 2.62, 1.65], [8.29, 10.74, 1.21]]}}, "density": {"method": "It's an input.", "g_per_cm3": 2.43}, "pressure": {"method": "The static pressure at that density, in r²SCAN+rVV10 by our DFT code.", "known_error": "It was within 1.5 GPa of VASP's in 19 films. It depends on the quench, and isn't a prediction of a deposited film's stress.", "gpa": -6.8}, "thermal_conductivity": {"method": "Calculated by the harmonic theory of Allen and Feldman, in r²SCAN+rVV10 without spin, by our plane-wave PAW DFT code. That relaxed the cell's atoms again at its volume, to 0.003 eV/Å, and found its force constants by perturbation theory, at 500 eV and the k-point (¼, ¼, ¼). They were interpolated to 4×4×4 wavevectors. The long-ranged forces of the Born charges are left out in this cell, where the filled and empty levels at that k-point, which may be a defect's, lie within 0.5 eV, and the levels there are smeared by 0.05 eV. A mode's diffusivity sums its couplings to the others by the heat flux, and we gave that sum's delta function a Gaussian's standard deviation of 1.6 meV, which is four spacings of the lower half of the modes. The modes have Bose–Einstein statistics, and the structure is frozen at every temperature. Anharmonicity, the long free paths of sound waves, any electrons' heat and a film's interfaces are left out.", "known_error": "It failed its check, and can read far too low. For 17 films of silicon nitride, silicon and carbon at room temperature, it gave a median 0.7 of the measured value, and 0.4 to 1.0 for eight in ten. It told them apart no better than one constant does. Hydrogenated silicon came out at a third of the measured value, and a bulk diamond-like carbon at under a tenth. Three carbon films read 0.8 to 1.5 at room temperature, and 0.4 to 0.9 at 100 K.", "cautions": ["Some of these results are doubtful; see the notes after them."], "at_300_k_w_per_m_k": 0.945, "along_x_y_and_z_at_300_k_w_per_m_k": [0.903, 0.789, 1.14], "by_temperature_w_per_m_k": {"100 K": 0.413, "150 K": 0.626, "200 K": 0.774, "250 K": 0.875, "300 K": 0.945, "400 K": 1.03, "500 K": 1.08, "600 K": 1.1}, "notes_on_the_results": {"cautions": ["In this cell, halving or doubling the Gaussian changes the value at 300 K by 11%.", "In this cell, halving or doubling the Gaussian changes the value at 100 K by 24%."]}}, "run_times": ["r²SCAN+rVV10 relaxation, perturbation theory and Allen–Feldman sums in our DFT code (108 atoms): 490 s on 16 vCPUs (AMD EPYC)."]}